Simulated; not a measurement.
{"formula": "AuAsO3", "space_group": "C2/m", "property": "Seebeck coefficient against doping and temperature", "of": {"carriers": "electrons"}, "method": {"name": "Boltzmann equation at a constant relaxation time, on HSE06's bands with spin–orbit coupling, as our own script fitted them to its levels and r²SCAN's", "program": "The DFT code and BoltzTraP2 26.3.1", "known_error": "In our tests on five undoped semimetals at 300 K, it had the wrong sign in two, and missed the measured coefficients by 8 to 79 μV/K, while it gave another, Fe₂VAl, a false gap of about 1 eV. In later tests with the DFT code on ScAs and WSi₂, whose bands overlap by over 1 eV, it had the right signs, and missed their small coefficients by up to 7 μV/K. In our tests on 16 doped crystals with gaps under 1 eV in r²SCAN, it missed 66 measured coefficients by 20 μV/K in the median, and nine in ten by under 70."}, "notes": ["BoltzTraP2 interpolated the bands from 197 k-points that symmetry leaves distinct, and misses further points near the edges by about 1 meV.", "The undoped values hang on the gap, and the coefficient above all on the assumption that electrons and holes have the same relaxation time. At 300 K they hold only for a perfect crystal, since a real one's defects can outnumber so few carriers.", "Each mass is that of one parabolic band with as many electrons and the same conductivity or Seebeck coefficient. Those are of the electrons alone, and count the undoped crystal's own among them.", "The values without an axis are for grains of all orientations side by side. In so low a symmetry the axes are the conductivity's principal ones, which are found anew at each doping and temperature.", "While one sign of carrier conducts, the coefficient depends on how the relaxation time changes with energy, and not on its length. The second set of values has scattering in proportion to the density of states, which in doped crystals missed measurements by more, nearly always falling short, and sometimes had the wrong sign.", "The highest power factor is sought among the dopings of 10¹⁷ to 10²¹ per cm³ that give the coefficient the carriers' own sign, and leave the Fermi level within 0.5 eV of the gap.", "Doping only moves the Fermi level in the static crystal's bands, which is crude at 10²¹ per cm³. Phonon drag and polarons are left out, and whether the crystal can be so doped or so heated isn't calculated."], "caution": "Some of these results are doubtful; see the notes after them.", "structure": {"cell": {"a": 4.976, "b": 8.406, "c": 6.325, "beta": 104.47}, "sites": [["Au", "4g", 0, 0.1719, 0], ["As", "4h", 0, 0.3397, 0.5], ["O", "4i", 0.4386, 0, 0.6721], ["O", "8j", 0.1333, 0.1871, 0.3377]], "relaxed_in": "r²SCAN", "starting_structure": "a calculated one from the Open Quantum Materials Database"}, "values": {"net_doping_per_cm3": [1e+18, 1e+19, 1e+20, 1e+21], "seebeck_coefficient_microvolt_per_K": {"300 K": [-378, -190, -57, null], "600 K": [-190, -257, -107, null], "900 K": [-109, -184, -147, null]}, "seebeck_coefficient_with_scattering_by_density_of_states_microvolt_per_K": {"300 K": [-331, -150, -32, null], "600 K": [-276, -219, -68, null], "900 K": [-203, -206, -100, null]}, "seebeck_coefficient_by_axis_microvolt_per_K": {"best conducting": {"300 K": [-379, -191, -58, null], "600 K": [-217, -262, -110, null], "900 K": [-139, -208, -151, null]}, "second": {"300 K": [-376, -188, -54, null], "600 K": [-150, -249, -102, null], "900 K": [-68, -157, -140, null]}, "third": {"300 K": [-379, -191, -57, null], "600 K": [-183, -255, -107, null], "900 K": [-96, -168, -145, null]}}, "conductivity_over_relaxation_time_1e18_per_ohm_m_s": {"300 K": [0.071, 0.71, 6.6, null], "600 K": [0.22, 0.72, 6.4, null], "900 K": [0.92, 1.2, 6.3, null]}, "conductivity_over_relaxation_time_by_axis_1e18_per_ohm_m_s": {"best conducting": {"300 K": [0.1, 1.0, 9.9, null], "600 K": [0.32, 1.1, 9.7, null], "900 K": [1.3, 1.7, 9.6, null]}, "second": {"300 K": [0.058, 0.57, 5.1, null], "600 K": [0.19, 0.57, 4.9, null], "900 K": [0.76, 0.94, 4.7, null]}, "third": {"300 K": [0.051, 0.51, 4.8, null], "600 K": [0.17, 0.52, 4.7, null], "900 K": [0.7, 0.88, 4.6, null]}}, "undoped_seebeck_coefficient_microvolt_per_K": {"300 K": -208, "600 K": -124, "900 K": -97}, "undoped_seebeck_coefficient_with_scattering_by_density_of_states_microvolt_per_K": {"300 K": -447, "600 K": -263, "900 K": -201}, "undoped_seebeck_coefficient_by_axis_microvolt_per_K": {"best conducting": {"300 K": -242, "600 K": -152, "900 K": -127}, "second": {"300 K": -132, "600 K": -77, "900 K": -56}, "third": {"300 K": -235, "600 K": -128, "900 K": -86}}, "undoped_conductivity_over_relaxation_time_1e18_per_ohm_m_s": {"300 K": 0.0043, "600 K": 0.2, "900 K": 0.9}, "undoped_conductivity_over_relaxation_time_by_axis_1e18_per_ohm_m_s": {"best conducting": {"300 K": 0.006, "600 K": 0.28, "900 K": 1.3}, "second": {"300 K": 0.0038, "600 K": 0.17, "900 K": 0.75}, "third": {"300 K": 0.0031, "600 K": 0.15, "900 K": 0.68}}, "undoped_carriers_of_each_sign_per_cm3": {"300 K": 4.1e+16, "600 K": 2e+18, "900 K": 9.6e+18}, "fermi_level_above_the_conduction_band_bottom_eV": {"300 K": [-0.05, 0.02, 0.18, null], "600 K": [-0.1, -0.02, 0.17, null], "900 K": [-0.09, -0.05, 0.15, null]}, "conductivity_mass_in_electron_masses": {"300 K": [0.4, 0.4, 0.43, null], "600 K": [0.41, 0.41, 0.44, null], "900 K": [0.43, 0.43, 0.45, null]}, "seebeck_mass_in_electron_masses": {"300 K": [0.41, 0.41, 0.41, null], "600 K": [0.41, 0.41, 0.42, null], "900 K": [0.42, 0.42, 0.43, null]}, "highest_power_factor_over_relaxation_time_1e10_W_per_m_K2_s": {"300 K": 2.8, "600 K": 7.5, "900 K": 14}, "doping_at_that_power_factor_per_cm3": {"300 K": 2e+19, "600 K": 7e+19, "900 K": 2e+20}, "seebeck_coefficient_at_that_power_factor_microvolt_per_K": {"300 K": -135, "600 K": -132, "900 K": -122}, "gap_of_these_bands_eV": 0.3}, "ground_state": {"method": "r²SCAN", "program": "dft", "energy_above_hull_meV_per_atom": 57, "magnetic_order": "none"}, "notes_on_the_results": {"notes": ["The bands are r²SCAN's, corrected by a fit to HSE06's own levels at 46 k-points. Near the edges the fit misses a point that is left out of it by about 4 meV, on average.", "The bands have a gap of 0.30 eV, against an overlap of 0.04 eV in r²SCAN with spin–orbit coupling. HSE06 was made self-consistent on a thin k-mesh, which can widen a narrow gap by about 0.05 eV.", "Within 0.3 eV of their bottom, the conduction bands have minima at Γ (one valley).", "If the real crystal has a gap, even HSE06 may leave it too narrow or closed, since the structure was relaxed without one, which can move the bonds that set it.", "The undoped crystal's own electrons and holes change the coefficient by 10 μV/K or more up to 10¹⁹ per cm³ at 600 K and up to 10¹⁹ at 900 K, and the second set's often at heavier doping and lower temperature too. Those values hang on the gap, and on giving electrons and holes the same relaxation time.", "A null Seebeck coefficient at one doping is where the Fermi level would lie over 0.5 eV beyond the gap, which wasn't calculated.", "The remaining notes are on the crystal's structure and ground state.", "The ground state's bands, in r²SCAN, touch or overlap only slightly, and that functional can close a real gap."]}, "run_times": {"this_property": ["r²SCAN+SOC single point with band energies, 7 runs (10 atoms, 420 k-points): from 23 s (bands at 115 k-points) to 53 s (bands at 114 k-points) on 16 vCPUs (Intel Xeon), summing to 3.9 min.", "Gaussian-process model of a hybrid's correction to the bands, 3 runs: 1 s each on 4 vCPUs (Intel Xeon), summing to 3 s.", "HSE06+SOC single point with band energies, 2 runs (10 atoms, 30 k-points, light settings): 45 s (bands at 19 k-points) and 79 s (bands at 15 k-points) on 16 vCPUs (Intel Xeon).", "BoltzTraP2, band interpolation and Boltzmann transport (10 atoms, 2 bands, 197 irreducible k-points): 3 s on 4 vCPUs (Intel Xeon).", "BoltzTraP2, band interpolation and search for valleys (10 atoms, 2 bands, 197 irreducible k-points): 3 s on 4 vCPUs (Intel Xeon).", "Together these used 95 vCPU-minutes."]}}